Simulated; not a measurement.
{"formula": "CoPSe", "space_group": "P2_1/c", "property": "spin–orbit splittings at the band edges", "method": {"name": "r²SCAN with spin–orbit coupling", "program": "dft", "known_error": "In our tests on 11 semiconductors with no atom heavier than tellurium, r²SCAN's split-off energies were typically 5% under the measured ones (in Carrier and Wei, arXiv:cond-mat/0403409), while its gaps are usually too narrow, and its spin splittings have had only one test against measurement (Sakano et al., arXiv:1205.3005)."}, "notes": ["The bands, and so the gap, were made self-consistent with spin–orbit coupling, with no atom moved.", "The crystal has an inversion, which with time reversal keeps every level twofold, so no band's spins are split.", "Coordinates of k are in the reciprocal axes of the conventional cell."], "caution": "The crystal's structure or ground state is in some doubt; see the notes after the results.", "values": {"r²SCAN_gap_without_the_coupling_eV": 0.3, "r²SCAN_gap_with_the_coupling_eV": 0.29, "valence_top_at": "near k = (0.38, 0, −0.35)", "conduction_bottom_at": "near k = (0.52, 0.46, −0.44)", "valence_spin_splitting_meV": 0, "valence_spin_splitting_coefficient_α_eV_Å": 0, "conduction_spin_splitting_meV": 0, "conduction_spin_splitting_coefficient_α_eV_Å": 0}, "structure": {"cell": {"a": 5.786, "b": 5.572, "c": 5.731, "beta": 104.89}, "sites": [["Co", "4e", 0.2349, 0.0142, 0.2462], ["P", "4e", 0.1357, 0.1251, 0.8602], ["Se", "4e", 0.3453, 0.6244, 0.1564]], "relaxed_in": "r²SCAN", "starting_structure": "a calculated one from the Alexandria database"}, "ground_state": {"method": "r²SCAN", "program": "dft", "energy_above_hull_meV_per_atom": 0, "magnetic_order": "none"}, "notes_on_the_results": {"notes": ["Without the coupling, neither edge is a threefold level that lies clear of the other bands, so no split-off energy is given.", "The remaining notes are on the crystal's structure and ground state.", "In r²SCAN, a gap as narrow as this crystal's is often half the real one, or less."]}, "run_times": {"this_property": ["r²SCAN+SOC single point with band energies (12 atoms, 90 k-points, with a search for the band edges over many further k-points): 24 s on 16 vCPUs (Intel Xeon)."]}}